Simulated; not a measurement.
{"material": "Fd-3m YRh₂(111) on P6₃/mmc Re(10-10)", "family": "joints between two conductors", "design": {"substrate": "Re", "film": "YRh2", "fit": 1}, "method": "One abrupt interface between two stoichiometric slabs in vacuum, at 0 K, with the film strained to the substrate. Indices are on the axes of each space group's standard setting. Each crystal was relaxed beforehand in r²SCAN+rVV10 in VASP. The learned potential PET-MAD ranked its faces and endings, and with D3 chose the arrangement, and but for magnetic metals and some other magnets set the film's thinning and inner displacements and each slab's far face, which DFT holds as they are. r²SCAN+rVV10 in our DFT code (PAW, 480 eV, dipole correction) relaxed up to 6 Å on each side of the interface, and the same atoms of each slab alone, for up to three pairs of endings. The values are those of the pair with the highest work of separation less the cost of its two cuts, which is the potential's less what the bare slabs gain in DFT.", "check_against_measurements": {"summary": "The works were compared with published values for 30 pairs. The 6 pairs of solid elements, whose values rest on estimated surface energies, were 0.27 J/m² off (root mean square), but the 24 of a metal on a carbide, nitride or boride, mostly measured as liquid drops and then raised by 28% (the median by which the solid metals' calculated surface energies exceed their liquids' measured surface tensions), were 1.3 J/m² too high on average, and their differences hardly beat predicting none (1.15 against 1.26 J/m²). The work functions of 41 faces, nearly all of elements, were 0.31 eV off, and 0.11 eV too low on average. Works between other compounds, and the distance, are unchecked. About a fifth of the library was added after this comparison: most of its magnets, ordered alloys and semimetals, every crystal of over 24 atoms, and those with Pr, Nd or a noble gas.", "properties": {"work of separation": {"bar": "missed, with an error in a change of 1.18 J/m², against a bar of 0.45 and 1.44 for predicting no change", "least_change_taken_as_resolved": "1.45 J/m²"}, "contact potential": {"bar": "missed, with an error in a change of 0.41 eV, against a bar of 0.30 and 0.82 for predicting no change", "least_change_taken_as_resolved": "0.45 eV"}}}, "warnings": ["Nothing tests how far the two crystals would react in time, or whether this interface could be grown. Other faces, endings or oxygen contents can give very different values."], "substrate": {"formula": "Re", "space_group": "P6_3/mmc", "lattice_lengths_A": [2.751, 2.751, 4.448], "face": "(10-10)", "cells_in_the_ending": 1, "outer_planes_before_relaxing": "Re, Re at 0.8 Å, Re at 2.4 Å", "bare_work_function_eV": 4.82}, "film": {"formula": "YRh2", "space_group": "Fd-3m", "lattice_lengths_A": [7.482, 7.482, 7.482], "face": "(111)", "cells_in_the_ending": 1, "outer_planes_before_relaxing": "Y, Rh at 0.5 Å, Y at 1.1 Å, Rh₃ at 2.7 Å", "on_the_relaxed_bare_face": "each element's outermost atom lies at a depth of 0.0 Å for Y and 0.5 Å for Rh", "note": "The lattice lengths are the unstrained crystal's, and the bare levels the strained film's.", "bare_work_function_eV": 3.66}, "fit": "1 cell of YRh₂(111) on 2 of Re(10-10), with [1-10] along [1-21-3], in 24.5 Å² and 38 atoms; the film is strained by +4.0% and −2.9% in the plane and −0.2% along its normal", "values": {"work_of_separation_J_per_m2": 4.35, "shortest_distance_across_A": 2.64, "contact_potential_eV": -1.16}, "standard_errors": {}, "definitions": {"work_of_separation_J_per_m2": "The energy to part the interface into two relaxed slabs, with the film still strained.", "shortest_distance_across_A": "The shortest distance between an atom of the substrate and one of the film.", "contact_potential_eV": "The film's work function less the substrate's, on the bare faces that join."}, "search": ["the learned potential PET-MAD, with D3's dispersion, relaxed 30 placings of 3 pairs of endings, and has a work of separation of 4.69 J/m² for this one", "Re ends, before relaxing and in one cell of its face, in Re, Re at 0.8 Å, Re at 2.4 Å", "YRh₂ ends, before relaxing and in one cell of its face, in Y, Rh at 0.5 Å, Y at 1.1 Å, Rh₃ at 2.7 Å"], "other_endings": ["in the same DFT with YRh₂ ending in Rh, Y at 0.5 Å, Rh₃ at 2.2 Å, which ranks 0.16 J/m² behind: contact potential −1.45 eV and work of separation 4.13 J/m², with a bare work function of 3.37 eV for YRh₂ and Rh–Re nearest across (its joined cell's furthest atom, of Y, moved 0.19 Å)", "in the same DFT with YRh₂ ending in Y, Rh₃ at 1.6 Å, which ranks 0.66 J/m² behind: contact potential −2.39 eV and work of separation 3.62 J/m², with a bare work function of 2.44 eV for YRh₂ and Rh–Re nearest across (its joined cell's furthest atom, of Rh, moved 0.83 Å)"], "bonding": "shortest distance across 2.64 Å (Rh–Re, the film's atom first); contacts within 1.17 times their covalent radii and 0.7 Å of both atoms' shortest: Rh–Re 12.3 per nm² at 2.64–3.15 Å, Y–Re 32.7 per nm² at 2.82–3.75 Å", "structure": {"cell_A": [[2.751, 4.448, 0.0], [-2.751, 4.448, 0.0], [0.0, 0.0, 38.4]], "symbols": "Re Re Re Re Re Re Re Re Re Re Re Re Re Re Re Re Re Re Re Re Rh Rh Rh Y Rh Y Rh Rh Rh Y Rh Y Rh Rh Rh Y Rh Y", "substrate_atoms": 20, "positions_from_the_learned_potential_A": [[0.0, 7.78, 7.7], [-1.38, 5.56, 8.34], [1.37, 3.33, 9.92], [0.0, 1.11, 10.73], [-0.0, 7.78, 12.34], [-1.37, 5.56, 13.12], [1.37, 3.34, 14.72], [0.0, 1.15, 15.52], [-0.0, 7.77, 16.97], [-1.36, 5.55, 17.84], [0.0, 3.33, 7.7], [1.37, 5.56, 8.34], [-1.38, 3.33, 9.92], [0.0, 5.56, 10.73], [-0.0, 3.34, 12.34], [1.38, 5.56, 13.12], [-1.36, 3.34, 14.72], [0.0, 5.52, 15.48], [-0.0, 3.35, 17.24], [1.38, 5.54, 17.84], [0.01, 3.16, 30.7], [-1.4, 5.37, 30.7], [1.42, 5.38, 30.69], [0.01, 7.59, 29.54], [0.01, 4.67, 28.63], [0.01, 1.72, 28.19], [0.02, 6.22, 26.56], [1.41, 3.97, 26.55], [-1.39, 3.97, 26.55], [0.01, 1.78, 24.91], [0.01, 7.74, 24.35], [0.01, 4.8, 23.91], [0.0, 0.37, 22.22], [-1.34, 2.57, 22.25], [1.36, 2.57, 22.24], [0.01, 4.76, 20.68], [0.0, 1.84, 19.97], [0.01, 7.77, 19.79]], "relaxed_positions_A": [[0.0, 7.78, 7.7], [-1.38, 5.56, 8.34], [1.37, 3.33, 9.92], [0.0, 1.11, 10.73], [0.0, 7.78, 12.34], [-1.38, 5.56, 13.12], [1.36, 3.34, 14.72], [-0.0, 1.16, 15.49], [-0.0, 7.82, 16.96], [-1.36, 5.54, 17.85], [0.0, 3.33, 7.7], [1.37, 5.56, 8.34], [-1.38, 3.33, 9.92], [0.0, 5.56, 10.73], [0.0, 3.34, 12.34], [1.38, 5.56, 13.12], [-1.36, 3.34, 14.72], [-0.0, 5.5, 15.49], [-0.0, 3.34, 17.25], [1.37, 5.54, 17.85], [0.01, 3.16, 30.73], [-1.4, 5.38, 30.72], [1.42, 5.38, 30.71], [0.01, 7.6, 29.56], [0.01, 4.68, 28.65], [0.01, 1.72, 28.21], [0.01, 6.22, 26.58], [1.41, 3.97, 26.58], [-1.39, 3.98, 26.57], [0.01, 1.78, 24.94], [0.01, 7.73, 24.39], [0.01, 4.79, 23.94], [0.01, 0.34, 22.23], [-1.35, 2.55, 22.27], [1.36, 2.55, 22.27], [0.01, 4.73, 20.72], [0.0, 1.79, 19.99], [0.01, 7.72, 19.78]], "largest_force_eV_per_A": 0.031}, "run_times": ["structure search with the learned potential PET-MAD and D3 (38 atoms): 118 s on 16 vCPUs (AMD EPYC).", "r²SCAN+rVV10 relaxation of a slab in our DFT code, 6 runs (18 to 38 atoms): 43 to 148 s each on 16 vCPUs (Intel Xeon).", "r²SCAN+rVV10 single point of a slab in our DFT code, 6 runs (18 to 38 atoms): 23 to 236 s each on 16 vCPUs (AMD EPYC, Intel Xeon).", "r²SCAN+rVV10 relaxation of a slab in our DFT code (18 atoms): 82 s on 16 vCPUs (Intel Xeon).", "r²SCAN+rVV10 single point of a slab in our DFT code (18 atoms): 82 s on 16 vCPUs (Intel Xeon)."]}